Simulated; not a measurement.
{"title": "On bare α-Al₂O₃(0001), one Al atom takes 1 OCH₃", "sort": "removal by an acid", "process": "A model of a step in thermal atomic layer etching. Materials and reagents are varied systematically, so this pair needn't be a known or workable etch.", "surface": "bare α-Al₂O₃(0001). The reacting atom is one of the top Al atoms, chosen for its low coordination. It starts with 3 O as neighbours.", "notation": "Each energy is that of its equation's right side less the left, so it's negative where energy is released. What isn't in square brackets is a gas.", "series": [{"series": "On oxides, a metal atom takes 1 OCH₃", "what_changes": "the surface", "here": "bare α-Al₂O₃(0001)"}, {"series": "On bare α-Al₂O₃(0001), one Al atom takes 1 of an anionic ligand", "what_changes": "the ligand", "here": "OCH₃"}, {"series": "On bare α-Al₂O₃(0001), one Al atom takes one OCH₃ after another", "what_changes": "their number", "here": 1}], "method": {"slab": "The slab was cut from the bulk crystal, with 4 Al–O₃–Al layers, of which the lowest is held. Its back is bare and relaxed. For this record DFT relaxed all but the 35 held atoms of the slab's 140 (Al₅₆O₈₄), in a periodic cell of 12.58 by 12.58 Å at 120° (1.37 nm²) that is 27.5 Å high.", "dft": "Plane-wave PAW DFT in our DFT code, with a cutoff of 570 eV (around which the plane waves fade out), the Γ point alone, Gaussian smearing of 0.02 eV and a dipole correction. Each gas is one molecule in a box, at the same cutoff. Structures were converged on r²SCAN+rVV10's own forces, to 0.03 eV/Å unless a doubt says otherwise, by our optimiser, in which a learned potential only chooses the next point. Each energy is then a single point with a search for lower electronic states, magnetic ones included. The values in HSE06-D3(BJ), rev-vdW-DF2, RPBE and ωB97M-V are such single points on r²SCAN+rVV10's structures, and not those methods' own minima or saddles. RPBE has no dispersion term, so can put a state that dispersion binds, as it does a large adsorbed molecule, far too high.", "search": "Each changed surface was searched with the potential PET-MAD-S 1.6, learned from r²SCAN without spin, with D3(BJ) added, in 432 relaxations from random starts, short hot dynamics, ligands placed anew, hops of anions and hops of protons. Only forms in which every ligand is whole and bonded to the reacting atom, and no other metal atom has moved by over 1.6 Å, were counted. Those counts include a deeper search, from new starts and with more moves of anions, for the surface with 1 OCH₃ on its Al atom and 1 H on its O atoms. Molecules' shapes and spins were searched with the learned potential OrbMol-v2. DFT relaxed the lowest one or few of each, and its own lowest is given. A lower form may exist."}, "known_errors": ["This sort missed our check against whether acetylacetone etches oxide powders continuously, a little or not at all, which tests only an order. Over 9 cases, the energy of an atom's whole removal from one flat face in r²SCAN+rVV10 put 7 of 20 like pairs (35%) in the measured order, where the mark was 75% and chance gives 50%. So these energies alone don't tell which oxides an acid etches. No other acid was tested. Split afterwards, 4 of 6 pairs of one valence were right, but only 3 of the other 14. The likely reason is that these energies lack the entropy of the gas that is used up, and so favour a metal that takes more ligands.", "A search with twice the effort and another seed led DFT to a form of one of the changed surfaces over 0.1 eV lower in 11 of 46 repeated cases (by up to 1.33 eV). Those repeats were made without any deeper search. On halides, slabs with 1.5 to 2.1 times the atoms changed 12 cases' energies by 0.076 eV on average (2.1% of their mean size), and by at most 0.22. VASP, on the same structures and where it found the same total moments, changed 26 cases' energies by 0.035 eV on average (1.3% of their mean size), and by at most 0.18. A finer k-mesh changed 24 cases' energies by 0.007 eV on average (0.2% of their mean size), and by at most 0.08.", "With two or more ligands on the atom, one search alone can miss a far lower form. ", "Molecules and crystals passed our check of the changes between like cases, against measured or tabulated enthalpies, which include the vibrations that these energies lack. r²SCAN+rVV10's mean errors, with their shares of the enthalpies' mean size, were 0.17 eV (5%) for 19 sublimations of halides, 0.10 eV (9%) for 13 gaseous dimers and adducts, 0.31 eV (33%) for 9 gas reactions that each exchange two to four F for Cl (half of it from InF₃ alone) and 0.33 eV (35%) for 4 reactions that form gaseous acetylacetonates. In the first two groups its values mostly lie above the enthalpies. On r²SCAN+rVV10's structures the four shares were 4, 8, 50 and 52% in HSE06-D3(BJ); 11, 10, 39 and 46% in rev-vdW-DF2; 43, 42, 41 and 53% in RPBE; 4, 5, 35 and 24% in ωB97M-V.", "Energies are electronic ones, extrapolated to no smearing, with no zero-point, thermal or entropy terms and no spin–orbit coupling. They hold for this slab and coverage, and the slab's size wasn't varied for this case.", "These are differences between minima. No barrier was calculated, nor any decomposition of the ligands, and each gas is the one written molecule, though some would condense or form larger ones."], "values": [{"quantity": "energy to take up the last ligand from its acid", "definition": "[the starting surface] + CH₃OH → [the surface with 1 OCH₃ on its Al atom and 1 H on its O atoms]", "eV": {"r²SCAN+rVV10": -1.79, "HSE06-D3(BJ)": -1.76, "rev-vdW-DF2": -1.66, "RPBE": -1.28, "ωB97M-V": -1.75}, "agreement": "The 4 methods with dispersion agree on the sign, and span 0.13 eV, or 7% of r²SCAN+rVV10's value. RPBE, without dispersion, has the same sign as r²SCAN+rVV10."}], "states": {"about": "All of these are r²SCAN+rVV10's, unless a key names another method. An atom's number is its place in the cell, and a bonded neighbour is any atom within about 1.3 times the sum of the covalent radii. A slab's gap and edges are those of the whole thin slab at its k-points, surface states and underside included, so they aren't the material's own. The dipole is the whole cell's, and is positive where its positive end is on top. Numbers differ from state to state. Positions are those of the reacting atom, its ligands and their bonded neighbours, or of the atoms around a vacancy, with the vacuum along +z.", "each": [{"state": "the starting surface", "formula": "Al₅₆O₈₄", "bonded_neighbours_Å": {"Al139": "O130 1.69, O126 1.69, O118 1.69"}, "bonds_that_tie_it_to_the_surface_Å": {"Al139": [1.69, 1.69, 1.69]}, "bader_charges_e": {"Al139": 2.55}, "gap_eV": {"r²SCAN+rVV10": 5.37, "HSE06-D3(BJ)": 6.18}, "band_edges_from_the_vacuum_eV": {"r²SCAN+rVV10": {"highest_filled": -6.65, "lowest_empty": -1.28}, "HSE06-D3(BJ)": {"highest_filled": -7.37, "lowest_empty": -1.19}}, "dipole_e_Å": 0.01, "positions_Å": "O118 10.56 3.56 12.62; O126 8.71 5.81 12.62; O130 7.69 3.08 12.62; Al139 8.98 4.15 12.76"}, {"state": "the surface with 1 OCH₃ on its Al atom and 1 H on its O atoms", "formula": "Al₅₆CH₄O₈₅", "other_starts_relaxed_by_dft_lie_higher_by_eV": [0.0, 0.01, 0.02], "bonded_neighbours_Å": {"Al139": "O141 1.71, O130 1.73, O118 1.73, O126 1.88", "H146": "O126 0.97"}, "bonds_that_tie_it_to_the_surface_Å": {"Al139": [1.73, 1.73, 1.88]}, "ligands'_bonds_to_metal_atoms_Å": ["OCH₃: O141–Al139 1.71"], "rise_from_its_starting_place_Å": 0.56, "bader_charges_e": {"Al139": 2.58, "O141": -1.42, "sum over the ligands": -0.87}, "gap_eV": {"r²SCAN+rVV10": 4.49, "HSE06-D3(BJ)": 5.41}, "band_edges_from_the_vacuum_eV": {"r²SCAN+rVV10": {"highest_filled": -6.09, "lowest_empty": -1.6}, "HSE06-D3(BJ)": {"highest_filled": -6.91, "lowest_empty": -1.51}}, "dipole_e_Å": -0.26, "positions_Å": "O118 10.50 3.56 12.57; O126 8.70 5.74 12.70; O130 7.71 3.10 12.59; Al139 9.00 3.99 13.32; O141 9.04 4.30 15.00; C142 9.96 3.84 15.95; H143 10.18 4.63 16.67; H144 9.55 2.98 16.51; H145 10.91 3.52 15.50; H146 8.86 6.28 13.48"}, {"state": "CH₃OH", "formula": "CH₄O", "bonded_neighbours_Å": {"H1": "O2 0.96"}, "bader_charges_e": {"H1": 0.56, "O2": -1.11}}]}, "run_times": ["r²SCAN+rVV10 relaxation in our DFT code, with the learned potential PET-MAD choosing the steps, 5 runs (140 to 146 atoms): 36 to 167 s each on 16 vCPUs (AMD EPYC, Intel Xeon).", "r²SCAN+rVV10 single point in our DFT code, with a search for lower electronic states, 5 runs (140 to 146 atoms): 47 to 141 s each on 16 vCPUs (AMD EPYC, Intel Xeon).", "search for low forms with the learned potential PET-MAD and D3(BJ), 4 runs (142 to 146 atoms): 1,704 to 5,005 s each on 16 vCPUs (AMD EPYC, Intel Xeon).", "search for low forms with the learned potential PET-MAD and D3(BJ) (140 atoms): 2,277 s on 32 vCPUs (Intel Xeon).", "rev-vdW-DF2 single point in our DFT code, with a search for lower electronic states, 2 runs (140 to 146 atoms): 32 to 61 s each on 16 vCPUs (AMD EPYC, Intel Xeon).", "RPBE single point in our DFT code, with a search for lower electronic states, 2 runs (140 to 146 atoms): 20 to 26 s each on 16 vCPUs (AMD EPYC).", "HSE06-D3(BJ) single point in our DFT code, with a search for lower electronic states, 2 runs (140 to 146 atoms): 14 to 16 s each on one H200.", "ωB97M-V single point in our DFT code, with a search for lower electronic states, 2 runs (140 to 146 atoms): 20 to 25 s each on one H200.", "search for a molecule's low forms with the learned potential OrbMol-v2 (6 atoms): 9 s on 8 vCPUs (Intel Xeon).", "r²SCAN+rVV10 relaxation of a molecule in our DFT code, with the learned potential OrbMol-v2 choosing the steps (6 atoms): 14 s on 16 vCPUs (AMD EPYC).", "r²SCAN+rVV10 single point of a molecule in our DFT code, with a search for lower electronic states (6 atoms): 38 s on 8 vCPUs (AMD EPYC).", "rev-vdW-DF2 single point of a molecule in our DFT code, with a search for lower electronic states (6 atoms): 20 s on 8 vCPUs (AMD EPYC).", "RPBE single point of a molecule in our DFT code, with a search for lower electronic states (6 atoms): 15 s on 8 vCPUs (AMD EPYC).", "HSE06-D3(BJ) single point of a molecule in our DFT code, with a search for lower electronic states (6 atoms): 24 s on 8 vCPUs (AMD EPYC).", "ωB97M-V single point of a molecule in our DFT code, with a search for lower electronic states (6 atoms): 80 s on 8 vCPUs (AMD EPYC)."]}